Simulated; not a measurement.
{"formula": "Sr2LaGaO5", "space_group": "Fmmm", "property": "point defect", "of": {"defect": "interstitial H"}, "method": {"name": "r²SCAN supercell at one k-point, searched from several starting structures in PBEsol, corrected for its size, and set against HSE06's band edges", "program": "VASP 6.6.1, with our DFT code for the band edges and the permittivity, and pydefect 0.10.1 for the correction", "known_error": "Hydrogen's levels were 0.07 eV from measured ones on average in eight semiconductors, though in wide gaps it came out deep where a shallow state is also seen; formation energies were 0.5 eV off for Schottky and Frenkel pairs, nearly all in halides, and a like calculation of neutral oxygen vacancies was 0.8 eV off."}, "notes": ["Charges from +1 to −1 were calculated, in a supercell of 72 atoms whose images lie 9.7 Å apart. There, at one mean-value k-point, away from Γ, VASP relaxed eleven defect structures with PBEsol, and then, with r²SCAN, the best at each charge that the defect held. A relaxation stops, often at its first step in the second functional, once it is predicted to gain under 4 meV more in the first or 8 meV in the second, and that gain is counted. One that runs out of steps may have up to 50 meV left. The size correction (after Kumagai and Oba) uses a static permittivity of 36 to 53 by axis.", "Only its likeliest places were calculated, so a lower one may have been missed. Only the nearest neighbours are listed, so longer bonds may be left out. HSE06 often makes so wide a gap too narrow, by a few tenths of an eV or, in the widest, by over 2 eV, so levels may lie further from one edge or both than is given, and one just inside the true gap may be missed. The edges' error also passes into the formation energies of charged states, and of those with a shallow or localised carrier.", "The remaining notes are on the crystal's structure and ground state.", "The gap in r²SCAN is typically 20 to 30% too narrow, by our tests."], "caution": "Some of these results are doubtful; see the notes after them.", "structure": {"cell": {"a": 9.583, "b": 9.702, "c": 11.353}, "sites": [["Sr", "8f", 0.25, 0.25, 0.25], ["Sr", "8g", 0.1734, 0, 0], ["La", "8h", 0, 0.3208, 0], ["Ga", "8i", 0, 0, 0.2486], ["O", "8e", 0.25, 0.25, 0], ["O", "16m", 0, 0.1474, 0.1463], ["O", "16n", 0.1429, 0, 0.356]], "relaxed_in": "r²SCAN", "starting_structure": "a calculated one from the Materials Project"}, "values": {"host_band_gap_eV": 4.99, "stable_charges": [1, -1], "transition_levels": [{"charges": "+1/-1", "above_valence_band_eV": 3.35, "below_conduction_band_eV": 1.64}], "formation_energy_with_fermi_level_at_valence_band_top_eV": {"+1": -1.84, "-1": 4.86}, "formation_energy_with_fermi_level_in_mid_gap_eV": 0.66, "growth_for_these_energies": {"favours_the_defect": "most", "chemical_potentials_from_elements_at_0_K_eV": {"H": -0.71}, "in_equilibrium_with": ["H₂ gas at 1000 K and 1 bar"]}}, "ground_state": {"method": "r²SCAN", "program": "our DFT code", "energy_above_hull_meV_per_atom": 4, "magnetic_order": "none"}, "notes_on_the_results": {"notes": ["Aligned by the mean electrostatic potential, HSE06's valence-band top lies 0.73 eV below r²SCAN's, and its conduction-band bottom 0.28 eV above r²SCAN's, whose gap is 3.98 eV with the supercell's settings. Unless it is said below, a deep level stays put while those edges move, so its depth changes by that edge's shift.", "The level (+1/−1) takes more than one electron at once (negative U), and there the charge 0 lies 0.64 eV higher with its electron self-trapped (and its self-interaction taken out).", "At a charge of +1, it has 1 O at 0.97 Å. At a charge of −1, it has 1 Ga at 1.62 Å, 1 La at 2.21 Å and 1 Sr at 2.23 Å, and one O atom has moved 0.8 Å away from it.", "Much of the conduction-band bottom lies on La, whose 4f levels r²SCAN misplaces, so the defect's levels are less sure than usual.", "These further numbers aren't settled. The distortion that traps the electron costs 1.81 eV, so that its light would peak at 2.18 eV.", "With the Fermi level at the valence-band top, the formation energy is 2.15 eV at a charge of 0. By these runs that charge is never stable.", "H₂ is taken as no richer than at 1000 K and 1 bar, and all else is at 0 K. Steam and hydrogen's other gaseous compounds are counted only as solids at 0 K, so in a crystal that hydrogen reduces easily the true formation energy is higher. With the Fermi level less than 1.84 eV above the valence-band top, or less than 0.13 eV below the conduction-band bottom, its energy is below zero, so it would form until it had pushed the Fermi level back."]}, "run_times": {"this_property": ["Our DFT code, r²SCAN single point (18 atoms, 32 k-points): 14 s on 4 vCPUs (Intel Xeon).", "Our DFT code, HSE06 single point with band energies (18 atoms, 3×3×3 k-mesh, bands at 2 k-points): 72 s on 16 vCPUs (Intel Xeon).", "Our DFT code, r²SCAN single point with band energies (18 atoms, 75 k-points, bands at 4 k-points): 26 s on 4 vCPUs (Intel Xeon).", "Our DFT code, r²SCAN DFPT Γ-point phonons, permittivity and Born charges with their ground state (18 atoms, 32 k-points, further k-points of its own for the field's response): 35 s on 16 vCPUs (AMD EPYC).", "pydefect, finite-size charge corrections, 15 runs: 2 to 3 s each on 4 vCPUs (Intel Xeon), summing to 33 s.", "Its runs, timed or not, include those on the perfect crystal, and any on an element, but not those behind its hull of competing phases."]}}